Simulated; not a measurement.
{"material": "amorphous SiO₂/largely crystalline HfO₂ with an oxide layer of Sm, at 10.9×10¹⁴ cations/cm²", "family": "thinner and thicker dipole layers between amorphous silica and largely crystalline hafnia", "design": {"dopant": "Sm", "codopant": null, "share": 50, "cations": 12}, "added_cations_1e14_per_cm2": {"Sm": 10.88}, "method": "Learned potentials made this structure. NEP89 quenched the two films, and PET-MAD relaxed them, and then, with every mass set to 25 u, melted the middle of the stack at 5000 K, held it at 3200 K for 4.5 ps, cooled it to 1400 K in 9 ps and then to 100 K, and relaxed it. r²SCAN in our DFT code at 500 eV (PAW, Γ point, dipole correction) then relaxed it for up to 12 steps, towards 0.12 eV/Å. Atoms tagged 0 stayed where the potentials put them, and those tagged 2 moved as one body. The undoped stacks' and crystalline oxides' values were calculated beforehand in our DFT code, with the same PAW files. A threshold shift is the vacuum step of a blank, which is the same stack with a layer of HfO₂, less this stack's. The learned potential is poor for open 4f shells, so it melted Y in place of Sm, and only the DFT relaxation tells the two apart. There Sm is trivalent, with its 4f electrons held in the core, so their levels are left out of the gap. The blank's layer has as many cations as this one. What HSE06 adds to the blank is taken from a blank with eight. No cell was tested for whether bonds still join the silica to the hafnia.", "check_against_measurements": "At this dose the method failed its check. With La, Al and Y, mean shifts from the blank were 0.37 V off, where predicting no shift gives 0.29, though the three came out in the measured order. From the stack with no layer, which wasn't the check's zero, they were 0.20 V off. The measured values were interpolated or scaled from other doses, and the other elements and quantities are unchecked at this one. No measured shift was compared for Sm.", "limits": "There is no silicon channel, gate metal or fixed charge, and the layer was put at the interface by hand. The potentials have no explicit long-range electrostatics. PET-MAD's energies favour large dipoles more than r²SCAN's do, so it probably exaggerates differences between layers. The slab's free faces can set its gap. The melt's height is fixed by an assumed volume for each oxide, which the added thickness mostly repeats.", "note": "This is one small glass. Its step scatters from glass to glass by 0.6 to 1.2 V, depending on the layer, so only the mean of many is a prediction. A state's shares are as our DFT code divides it among the atoms, and another division would give other shares.", "caution": "Some of these results are doubtful; see the notes after them.", "zero_of_the_shifts": "The blank only adds HfO₂ to HfO₂, which should shift nothing, yet its vacuum step lies 0.41 ± 0.05 V from that of the stack with no layer, for an unknown cause. So the zero of these shifts is unsure by about that much, and those from the blank were mostly more negative than the measured ones.", "threshold_shift_of_all_cells_V": {"mean": -0.687, "standard_error": 0.083, "cells": 125, "mean_from_the_stack_with_no_layer": -0.275}, "r2SCAN": {"vacuum_step_hafnia_less_silica_eV": -0.736, "slab_gap_eV": 4.273, "highest_filled_state_shares": {"O": 0.94, "Si": 0.0, "Hf": 0.01, "Sm": 0.05}, "lowest_empty_state_shares": {"O": 0.46, "Si": 0.0, "Hf": 0.51, "Sm": 0.03}, "threshold_shift_V": -1.247, "largest_force_left_eV_per_angstrom": 0.149, "dopants": {"Sm": {"effective_coordination_number": 5.77, "oxygen_bond_angstrom": 2.36, "share_of_its_oxygens_on_Si": 0.57, "share_of_its_oxygens_on_Hf": 0.42}}, "Si_O_Si_bridges": 39, "oxygens_on_one_Si": 19, "O_O_bonds": 0}, "structure_from_the_learned_potentials": {"cell_angstrom": [10.5, 10.5, 31.0], "elements": "O Si O O O O O O O O O O O Si Si Si O O Si Si O O O O Si Si O Si Si O Si O Si O O O O Si O Si Si O O O Si O O O O O Si O O O O O O O Si O Si O Si O O Si Si Si Si O O O Hf O O Hf Hf O O O O O O O O O O O O Hf O O O Hf O Hf O O O O O O Hf O Hf O O Hf Hf Hf O O Hf O O O Hf Hf O O O O Hf O Hf Hf O Hf O Hf O Hf O O Hf Hf O O O Hf O O O Hf O O Sm O O Sm Sm O O O Sm O O O O Sm Sm Sm O Sm O O Sm O Sm O Sm O Sm O", "tags": "011001110001000011001101111100011001001110000010100101100001111000110011111211222221112122211112112122211122112122221122112121221122211222111212111111111111111111111111111111", "positions_angstrom": [[9.02, 7.674, 6.3], [7.76, 7.776, 12.462], [4.444, 5.873, 12.842], [6.569, 7.898, 8.91], [5.704, 0.952, 7.952], [10.262, 0.654, 13.748], [9.219, 6.779, 12.296], [2.5, 1.694, 10.021], [7.184, 9.766, 6.362], [5.627, 4.313, 5.734], [6.888, 3.154, 7.619], [9.26, 1.599, 11.04], [9.786, 10.264, 6.26], [10.114, 6.482, 6.638], [3.222, 9.884, 6.58], [6.782, 3.162, 5.991], [7.207, 9.116, 15.742], [3.339, 5.529, 18.358], [4.653, 4.762, 7.0], [9.652, 3.538, 6.275], [5.62, 5.894, 10.551], [1.046, 7.16, 10.932], [3.261, 10.345, 8.132], [5.807, 2.391, 10.034], [4.9, 6.88, 11.652], [0.341, 7.091, 12.404], [1.84, 9.468, 10.052], [2.238, 7.821, 10.055], [9.175, 4.836, 8.897], [6.327, 1.685, 5.5], [5.993, 0.391, 6.428], [6.707, 10.339, 10.164], [2.185, 6.067, 17.269], [0.166, 2.249, 6.133], [3.303, 5.57, 6.576], [8.032, 3.914, 12.14], [5.41, 5.811, 7.966], [2.508, 6.942, 6.992], [8.21, 9.226, 13.203], [3.128, 1.758, 11.553], [7.545, 9.042, 9.571], [2.224, 7.022, 8.585], [3.272, 8.268, 6.5], [9.987, 6.098, 8.23], [8.67, 9.215, 6.791], [1.891, 0.118, 5.959], [8.376, 8.52, 10.864], [4.352, 3.371, 7.836], [4.338, 0.639, 11.371], [10.084, 5.055, 5.828], [0.534, 0.724, 6.663], [9.778, 4.204, 10.268], [1.067, 7.062, 6.281], [1.441, 2.73, 14.645], [3.627, 3.165, 12.13], [8.748, 9.251, 8.412], [8.274, 3.358, 5.419], [9.363, 3.619, 7.858], [5.638, 2.512, 8.425], [1.822, 1.244, 12.423], [5.903, 1.015, 10.994], [3.649, 7.622, 10.861], [9.286, 3.158, 11.444], [4.597, 10.316, 5.86], [0.81, 0.624, 8.292], [6.348, 6.304, 9.166], [0.714, 1.927, 13.451], [4.491, 2.534, 16.036], [2.168, 0.381, 9.182], [7.698, 5.417, 9.161], [7.328, 6.674, 13.673], [10.411, 3.191, 12.706], [9.257, 5.958, 17.556], [5.398, 1.19, 20.529], [0.455, 0.314, 20.487], [2.079, 0.823, 25.148], [2.001, 7.611, 21.44], [9.584, 4.191, 16.257], [3.828, 7.222, 25.58], [3.828, 10.029, 25.521], [7.327, 10.03, 25.528], [7.33, 1.972, 25.579], [3.829, 4.779, 25.526], [8.663, 1.32, 21.057], [7.148, 3.664, 21.87], [2.175, 2.912, 20.004], [9.069, 4.826, 23.572], [8.202, 0.994, 15.721], [9.078, 7.547, 23.765], [9.078, 0.825, 25.151], [5.577, 10.074, 23.567], [3.231, 0.23, 18.889], [0.3, 3.494, 21.846], [5.451, 9.841, 21.358], [0.279, 8.608, 21.98], [2.079, 6.074, 25.153], [7.405, 6.168, 21.528], [3.438, 6.074, 21.291], [9.068, 10.074, 23.567], [9.119, 6.312, 19.658], [7.327, 4.781, 25.534], [5.578, 4.825, 23.572], [5.58, 0.824, 25.152], [5.476, 3.72, 19.739], [5.549, 5.033, 21.416], [3.832, 8.781, 21.878], [3.829, 1.97, 25.578], [0.33, 3.41, 24.053], [0.016, 2.222, 20.141], [2.19, 4.455, 21.448], [2.076, 4.821, 23.57], [7.491, 1.604, 18.423], [3.831, 8.659, 24.05], [2.08, 2.295, 23.761], [5.579, 7.546, 23.767], [2.076, 10.07, 23.565], [7.463, 7.571, 19.921], [9.189, 5.113, 21.294], [0.327, 10.029, 25.518], [0.33, 7.222, 25.578], [4.341, 3.51, 14.755], [8.76, 9.216, 19.688], [0.329, 8.658, 24.049], [10.114, 9.628, 17.02], [7.329, 3.415, 24.056], [9.326, 9.944, 21.413], [7.33, 7.223, 25.581], [3.83, 3.41, 24.052], [8.968, 3.634, 19.885], [7.162, 2.374, 20.204], [0.331, 1.97, 25.578], [9.078, 6.076, 25.156], [5.581, 2.297, 23.767], [7.298, 9.007, 21.83], [5.406, 5.085, 18.048], [5.58, 6.075, 25.156], [9.079, 2.298, 23.764], [0.328, 4.78, 25.524], [5.807, 8.955, 19.608], [3.788, 2.015, 19.165], [0.37, 1.851, 18.236], [2.079, 7.544, 23.763], [5.136, 6.759, 16.988], [7.328, 8.664, 24.053], [6.112, 7.956, 11.967], [7.396, 5.081, 17.505], [7.746, 2.955, 16.537], [0.871, 5.866, 13.305], [3.23, 2.422, 17.155], [2.715, 4.65, 13.779], [1.07, 3.352, 16.741], [7.814, 7.609, 17.9], [0.757, 5.492, 17.893], [3.972, 3.652, 21.977], [9.71, 9.14, 14.977], [6.489, 1.491, 12.429], [0.736, 5.956, 21.337], [0.424, 8.566, 13.085], [5.517, 3.255, 17.11], [9.873, 10.162, 11.757], [6.743, 0.276, 14.392], [6.902, 7.044, 15.808], [2.3, 5.15, 15.919], [5.947, 3.801, 12.948], [2.351, 7.664, 17.153], [7.214, 4.01, 14.678], [4.042, 7.848, 18.639], [9.234, 6.861, 15.72], [1.145, 9.961, 18.532], [5.681, 6.325, 19.689], [9.044, 5.088, 13.983], [5.139, 1.143, 15.575], [8.038, 10.035, 17.614], [2.072, 8.29, 19.668]]}, "structure_after_r2SCAN": {"cell_angstrom": [10.5, 10.5, 31.0], "elements": "O Si O O O O O O O O O O O Si Si Si O O Si Si O O O O Si Si O Si Si O Si O Si O O O O Si O Si Si O O O Si O O O O O Si O O O O O O O Si O Si O Si O O Si Si Si Si O O O Hf O O Hf Hf O O O O O O O O O O O O Hf O O O Hf O Hf O O O O O O Hf O Hf O O Hf Hf Hf O O Hf O O O Hf Hf O O O O Hf O Hf Hf O Hf O Hf O Hf O O Hf Hf O O O Hf O O O Hf O O Sm O O Sm Sm O O O Sm O O O O Sm Sm Sm O Sm O O Sm O Sm O Sm O Sm O", "tags": "011001110001000011001101111100011001001110000010100101100001111000110011111211222221112122211112112122211122112122221122112121221122211222111212111111111111111111111111111111", "positions_angstrom": [[9.02, 7.674, 6.3], [7.837, 7.734, 12.329], [4.461, 6.029, 12.836], [6.569, 7.898, 8.91], [5.704, 0.952, 7.952], [10.347, 0.675, 13.568], [9.403, 6.869, 12.342], [2.548, 1.684, 10.014], [7.184, 9.766, 6.362], [5.627, 4.313, 5.734], [6.888, 3.154, 7.619], [9.449, 1.594, 10.852], [9.786, 10.264, 6.26], [10.114, 6.482, 6.638], [3.222, 9.884, 6.58], [6.782, 3.162, 5.991], [7.242, 8.897, 15.624], [3.416, 5.541, 18.386], [4.653, 4.762, 7.0], [9.652, 3.538, 6.275], [5.677, 5.96, 10.597], [1.138, 7.133, 10.917], [3.261, 10.345, 8.132], [5.878, 2.411, 10.017], [4.945, 7.014, 11.649], [0.511, 7.139, 12.423], [1.814, 9.474, 10.046], [2.282, 7.834, 10.033], [9.175, 4.836, 8.897], [6.327, 1.685, 5.5], [5.993, 0.391, 6.428], [6.846, 10.358, 10.147], [2.313, 6.095, 17.256], [0.166, 2.249, 6.133], [3.303, 5.57, 6.576], [8.251, 3.789, 12.117], [5.41, 5.811, 7.966], [2.508, 6.942, 6.992], [8.302, 9.171, 13.053], [3.271, 1.746, 11.508], [7.559, 9.012, 9.545], [2.224, 7.022, 8.585], [3.272, 8.268, 6.5], [9.987, 6.098, 8.23], [8.67, 9.215, 6.791], [1.891, 0.118, 5.959], [8.379, 8.328, 10.757], [4.352, 3.371, 7.836], [4.455, 0.611, 11.291], [10.084, 5.055, 5.828], [0.534, 0.724, 6.663], [9.88, 4.253, 10.222], [1.067, 7.062, 6.281], [1.483, 2.711, 14.6], [3.789, 3.161, 12.029], [8.748, 9.251, 8.412], [8.274, 3.358, 5.419], [9.363, 3.619, 7.858], [5.638, 2.512, 8.425], [2.06, 1.188, 12.457], [6.013, 1.028, 10.956], [3.72, 7.712, 10.784], [9.496, 3.116, 11.342], [4.597, 10.316, 5.86], [0.81, 0.624, 8.292], [6.348, 6.304, 9.166], [0.87, 1.894, 13.361], [4.54, 2.473, 16.044], [2.168, 0.381, 9.182], [7.698, 5.417, 9.161], [7.333, 6.466, 13.293], [10.698, 3.166, 12.513], [9.302, 5.85, 17.468], [5.631, 1.17, 20.46], [0.773, 0.23, 20.526], [2.414, 0.736, 25.055], [2.288, 7.451, 21.382], [9.624, 4.058, 16.231], [4.163, 7.135, 25.487], [4.162, 9.942, 25.428], [7.661, 9.944, 25.435], [7.664, 1.885, 25.486], [4.163, 4.693, 25.433], [8.896, 1.174, 20.907], [7.571, 3.608, 21.82], [2.501, 2.798, 19.814], [9.403, 4.739, 23.479], [8.344, 0.773, 15.549], [9.412, 7.46, 23.672], [9.412, 0.738, 25.058], [5.912, 9.987, 23.474], [3.605, 0.033, 18.722], [0.628, 3.37, 21.755], [5.782, 9.819, 21.28], [0.592, 8.481, 21.907], [2.413, 5.987, 25.06], [7.666, 6.106, 21.484], [3.767, 5.946, 21.298], [9.402, 9.988, 23.474], [9.302, 6.151, 19.58], [7.661, 4.695, 25.441], [5.912, 4.739, 23.478], [5.914, 0.738, 25.059], [5.859, 3.793, 19.768], [5.799, 5.05, 21.388], [4.21, 8.697, 21.736], [4.163, 1.883, 25.485], [0.664, 3.324, 23.96], [0.253, 2.083, 20.117], [2.509, 4.309, 21.316], [2.411, 4.735, 23.477], [7.555, 1.555, 18.347], [4.165, 8.573, 23.957], [2.414, 2.208, 23.668], [5.913, 7.46, 23.674], [2.41, 9.984, 23.472], [7.744, 7.486, 19.88], [9.419, 4.973, 21.219], [0.661, 9.942, 25.425], [0.664, 7.135, 25.485], [4.477, 3.434, 14.764], [9.177, 9.024, 19.613], [0.664, 8.572, 23.956], [10.174, 9.519, 16.97], [7.663, 3.328, 23.962], [9.638, 9.825, 21.334], [7.664, 7.136, 25.488], [4.164, 3.324, 23.959], [9.241, 3.519, 19.781], [7.413, 2.349, 20.142], [0.665, 1.884, 25.484], [9.412, 5.989, 25.063], [5.915, 2.21, 23.674], [7.61, 8.92, 21.746], [5.484, 5.121, 18.12], [5.914, 5.988, 25.064], [9.413, 2.212, 23.672], [0.662, 4.693, 25.431], [6.266, 9.069, 19.472], [4.091, 1.859, 18.967], [0.519, 1.653, 18.228], [2.413, 7.458, 23.67], [5.208, 6.72, 16.955], [7.663, 8.577, 23.96], [6.115, 8.118, 11.975], [7.399, 4.98, 17.394], [7.699, 2.791, 16.405], [1.008, 5.917, 13.326], [3.23, 2.08, 16.958], [2.817, 4.64, 13.748], [1.181, 3.295, 16.787], [7.959, 7.455, 17.846], [0.838, 5.524, 17.764], [4.278, 3.542, 21.892], [9.776, 9.124, 14.898], [6.606, 1.506, 12.364], [1.05, 5.812, 21.205], [0.682, 8.62, 13.04], [5.314, 3.174, 17.358], [10.03, 10.089, 11.572], [6.739, 0.076, 14.245], [6.907, 6.734, 15.578], [2.502, 5.152, 15.929], [6.095, 3.963, 12.787], [2.434, 7.7, 17.108], [7.22, 4.203, 14.661], [4.295, 8.074, 18.551], [9.274, 6.715, 15.599], [1.264, 9.795, 18.44], [5.857, 6.411, 19.682], [9.272, 5.015, 13.919], [5.504, 1.233, 15.7], [8.043, 9.877, 17.59], [2.33, 8.187, 19.654]]}, "notes_on_the_results": {"known_limit": "Where our DFT code holds a lanthanide's 4f shell in the core, it uses pslibrary's PAW files with an added f projector. That projector was set by agreement with VASP, so a repeat in VASP isn't wholly independent. "}, "run_times": ["melt and quench of 2 cells with the learned potential PET-MAD, 64 runs (174 atoms): 2,109 to 6,602 s each on 4 vCPUs (AMD EPYC, Intel Xeon).", "r²SCAN relaxation in our DFT code, 126 runs (174 atoms): 210 to 1,578 s each on 16 vCPUs (AMD EPYC, Intel Xeon).", "HSE06 single point in our DFT code, 4 runs (174 atoms): 785 to 1,140 s each on 16 vCPUs (AMD EPYC, Intel Xeon)."]}